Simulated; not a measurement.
{"formula": "Ca2SiO4", "space_group": "Pnma", "property": "pair of antisites", "of": {"defect": "Ca and Si on each other's sites", "charge": 0}, "method": {"name": "r²SCAN supercell, relaxed in a fixed cell", "program": "dft", "known_error": "It wasn't checked against measurement; in seven tests a larger cell changed it by up to 0.34 eV, and may change it by more where the two atoms aren't neighbours or leave their sites."}, "notes": ["Two nearby atoms of unlike elements, from among Ca and Si, were exchanged in a supercell of 112 atoms that repeats every 12.2 Å, and all atoms were relaxed in the fixed cell.", "Only the neutral defect was calculated, though in a crystal with a gap a charged one may cost less.", "An element's sites are numbered in the order in which the structure lists them.", "The remaining notes are on the crystal's structure and ground state.", "The gap in r²SCAN is typically 20 to 30% too narrow, by our tests."], "values": {"energy_to_exchange_two_nearby_atoms_eV": 4.57}, "structure": {"cell": {"a": 11.208, "b": 6.747, "c": 5.075}, "sites": [["Ca", "4a", 0, 0, 0], ["Ca", "4c", 0.2193, 0.25, 0.4904], ["Si", "4c", 0.4036, 0.25, 0.9272], ["O", "4c", 0.0391, 0.25, 0.7027], ["O", "4c", 0.4073, 0.25, 0.2475], ["O", "8d", 0.1623, 0.5555, 0.297]], "relaxed_in": "r²SCAN", "starting_structure": "a measured one from the Crystallography Open Database"}, "ground_state": {"method": "r²SCAN", "program": "dft", "energy_above_hull_meV_per_atom": 0, "magnetic_order": "none"}, "notes_on_the_results": {"notes": ["The cheapest pair is Ca1–Si (2.95 Å), whose exchange takes 4.57 eV.", "The mean distance to the atoms that were nearest to each site goes from 2.35 to 2.15 Å with Si on Ca1's site and from 1.64 to 2.22 Å with Ca on Si's site. The distances that shorten by 0.4 Å or more, to under 3.6 Å, are 4 O–Si from 2.34 to 1.66 Å, 1 Ca–O from 3.71 to 3.20 Å, 1 Ca–O from 3.94 to 3.22 Å, 1 Si–Si from 3.53 to 3.10 Å, 1 Ca–O from 3.82 to 3.38 Å, 1 Ca–O from 4.43 to 3.44 Å and 12 more, which may include new bonds. Besides, 4 O move by 0.6 to 1.2 Å.", "The crystal's gap in r²SCAN is 4.80 eV, and the swap leaves 2.0 electrons in it, about 0.4 eV above the valence band. Further filled levels lie up to about 0.3 eV above the valence band.", "A learned potential (PET-OMat) gave DFT its first guess. It also pushed the atoms around this pair to look for other minima, and the lowest that it reached in that way led DFT to a higher form. Also relaxed: Ca1–Si (2.95 Å) from a pushed guess, 0.50 eV higher. A further pair was relaxed only with that potential, which puts Ca2–Si (3.03 Å) higher, though it can misrank them."]}, "run_times": {"this_property": ["The learned potential PET-OMat, relaxations of a supercell with an antisite pair (112 atoms, 2 defect positions): 1.8 min on 16 vCPUs (Intel Xeon).", "r²SCAN relaxation in a fixed cell, 3 runs (112 atoms, 4 k-points): from 2.3 min (6 steps) to 6.8 min (7 steps) on 16 vCPUs (AMD EPYC), summing to 12 min.", "r²SCAN single point, 5 runs (112 atoms): from 86 s to 3.8 min (both of those: 4 k-points, spin-polarised) on 16 vCPUs (AMD EPYC), summing to 13 min.", "r²SCAN single point, 2 runs (28 atoms): 5 s (16 k-points) and 11 s (64 k-points) on 4 vCPUs (AMD EPYC).", "Together these used 7.1 vCPU-hours.", "Its runs, timed or not, include those on the perfect crystal."]}}